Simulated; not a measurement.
{"subject": "Diffusion of one Pt adatom on monolayer h-BN under 1.5% of biaxial tension", "series": ["Adatoms on monolayer h-BN under 1.5% of biaxial tension, in which the adatom changes", "Pt adatoms on monolayer h-BN, under strain, in which the biaxial strain changes"], "substrate": "The cell has B₂₅N₂₅ and one adatom, in 12.68 × 12.68 Å at 60°, and is 15.5 Å high. The sheet is free-standing, with no atom held, and its unstrained r²SCAN+rVV10 lattice constant is 2.499 Å. The clean slab was relaxed in each semilocal method, also from one random shake, which found nothing lower by over 0.02 eV.", "method": {"r²SCAN+rVV10": "Plane-wave PAW in the DFT code, with a cutoff of 570 eV (the middle of a smooth one), 2 × 2 k-points centred on Γ, Gaussian smearing of 0.01 eV extrapolated to zero, and a dipole correction. Spin is collinear, with a free moment. Each site and saddle is converged to 0.03 eV/Å on DFT's own forces, and each saddle's DFT curvature along its path is negative or nearly zero, unless a doubt says otherwise. Forces had an SCF tolerance of 1e-6 eV an atom, which is looser than the default. Each energy had the default, and the program's search for lower electronic states.", "rev-vdW-DF2": "Converged in the same way at its own lattice constant (+0.4%), with a cutoff of 510 eV. Its points began at r²SCAN+rVV10's, and it had no search of its own for other sites or paths.", "PBEsol": "Converged in the same way at its own lattice constant (+0.2%), with a cutoff of 510 eV. Its points began at r²SCAN+rVV10's, and it had no search of its own for other sites or paths.", "HSE06+D3(BJ)": "Single points on r²SCAN+rVV10's structures, at 510 eV, with the search for lower electronic states. D3 has its published weights, under which its coefficients can jump along a path, so the barriers are HSE06's without it. Only each route's highest saddle was repeated.", "search": "The learned potential PET-MAD-S v1.6.0, corrected to this case's 12 r²SCAN+rVV10 points, proposed the structures. From 6 unlike places it found 1 site and traced 1 path between sites. Exchange with the surface's atoms isn't covered. Every energy here is DFT's, but which sites a saddle joins, and the stability of each point in other directions, rest on that corrected potential.", "left_out": "The energies have no zero-point or thermal part, and no spin–orbit coupling. The cell is neutral, and the surface has no defects but those named."}, "known_errors": ["Against 87 measured barriers on flat faces, mostly of metals, r²SCAN+rVV10's median error is 26% (0.08 eV), more often too high than too low, which misses our mark of 20%. Between cases that share an adatom or a substrate and differ by over 0.1 eV, it has the right order in 169 of 186 pairs, with a mean error of 47% of the mean difference. The measurements have errors too, and those of different laboratories sometimes differ severalfold. Only 9 of them aren't on metals (Ge(001), Si(001), TiO2(110), graphene), and there the median error is 31% (0.09 eV), or 26% in PBEsol.", "Against 26 measured adsorption energies of metal atoms, nearly all on metals, r²SCAN+rVV10's median error is 26% (0.53 eV; always guessing the measured median gives 15%), and it binds too strongly in 21. That misses our mark of 10%.", "A harder search from other starts, begun on another potential, was made for 10 random cases of this sort. It changed 1 of 8 barriers by over 0.03 eV (+0.03 eV), and 1 more had a value in only one of the searches. Rearranged structures are only met by chance, and it met one over 0.1 eV below the usual search's lowest in none of those cases. In one its lowest site was 0.4 eV (15%) higher.", "In 5 random cases on sheets, a wider cell changed barriers by a mean of 0.01 eV (2% of their mean size) and at most 0.02 eV, and adsorption energies by a mean of 0.03 eV (1% of their mean size) and at most 0.08 eV. In 1 case the larger cell gave no barrier."], "meanings": "An adsorption energy is from the clean slab and the free atom, and is negative where the atom binds. A barrier for hopping is the highest saddle on the lowest route that was found from the adatom's lowest site to a copy of it, less that site's energy. A structure counts as rearranged, and not as a site, if an atom of the slab has left its place, or if the adatom lies over 2 Å below where it would touch the slab from above (by covalent radii).", "energies_eV": {"barrier for hopping, in the easiest direction": {"r²SCAN+rVV10": 0.686, "rev-vdW-DF2": 0.744, "PBEsol": 0.807, "HSE06": 0.71}, "adsorption energy": {"r²SCAN+rVV10": -1.808, "rev-vdW-DF2": -1.903, "PBEsol": -2.214, "HSE06+D3(BJ)": -1.585}}, "agreement_between_methods": ["The barrier for hopping spans 0.121 eV among these 4 methods, or 16% of their mean size.", "The adsorption energy spans 0.629 eV among these 4 methods, or 34% of their mean size.", "They agree on the sign of each energy that more than one of them gives."], "rates_per_second": {"about": "At 25, 100, 250 and 400 °C, for crossing one copy of that saddle from the site that its barrier counts from, by transition-state theory with no tunnelling or recrossing. Every method takes r²SCAN+rVV10's prefactors, which treat the adatom alone, on a held slab, as a quantum harmonic oscillator. The prefactors haven't been checked against measurements, and an error of 0.1 eV in a barrier changes a rate 49-fold at 25 °C and 5.6-fold at 400 °C.", "hopping, in the easiest direction": {"prefactor": "1.7e12, 1.7e12, 1.7e12, 1.7e12 (from vibrations of 1.3, 1.3 and 5.0 THz at the site, and 1.4 and 3.4 THz across the saddle)", "r²SCAN+rVV10": "4.4e0, 9.4e2, 4.2e5, 1.3e7", "rev-vdW-DF2": "4.6e-1, 1.5e2, 1.2e5, 4.6e6", "PBEsol": "4.0e-2, 2.2e1, 2.9e4, 1.6e6", "HSE06": "1.7e0, 4.4e2, 2.5e5, 8.3e6", "fastest_over_slowest": "1.1e2, 43, 15, 8.1"}}, "routes_in_r²SCAN+rVV10": {"barrier for hopping, in the easiest direction": "Routes of this height span the whole plane. On the corrected potential one of them has 1 move, of 2.5 Å, and advances by (2.5, 0.0) Å."}, "sites_and_saddles_in_r²SCAN+rVV10": {"lowest site": {"place": "the site above N", "nearest_neighbours_A": "1 N at 2.00, 2 B at 2.45, 1 B at 2.46", "height_over_the_clean_slab's_outermost_atom_A": 2.05, "most_displaced_atom_of_the_slab": "B, by 0.12 Å", "adatom's_Bader_charge_e": -0.09, "adatom's_Hirshfeld_moment_muB": 0.0, "highest_filled_and_lowest_empty_level_at_the_sampled_k_points_from_the_vacuum_eV": {"r²SCAN+rVV10": [-5.4, -3.27], "HSE06+D3(BJ)": [-5.74, -2.81]}, "atoms_around_the_adatom_A": "Pt 0.00 0.00 0.00; N 0.01 0.00 -2.00; B -1.30 -0.75 -1.94; B 0.01 1.50 -1.94; B 1.31 -0.75 -1.94; N -2.54 0.00 -2.03; N -1.27 2.21 -2.03; N -1.27 -2.21 -2.03; N 1.28 -2.21 -2.03; N 1.28 2.21 -2.03; N 2.56 0.00 -2.03; B -2.54 1.47 -2.04; B 0.01 -2.94 -2.04; B 2.55 1.47 -2.04"}, "saddle of the hop": {"energy_over_the_lowest_site_eV": 0.686, "place": "0.7 Å from a hexagon's centre", "nearest_neighbours_A": "1 B at 2.15", "height_over_the_clean_slab's_outermost_atom_A": 2.11, "most_displaced_atom_of_the_slab": "B, by 0.11 Å", "adatom's_Bader_charge_e": -0.1, "adatom's_Hirshfeld_moment_muB": 0.0, "highest_filled_and_lowest_empty_level_at_the_sampled_k_points_from_the_vacuum_eV": {"r²SCAN+rVV10": [-5.17, -3.66], "HSE06+D3(BJ)": [-5.39, -3.13]}, "adatom's_rough_share_of_the_motion_along_the_path": 0.65, "atoms_around_the_adatom_A": "Pt 0.00 0.00 0.00; B 0.00 -0.78 -2.00; N -1.28 -0.01 -2.06; N 1.28 -0.01 -2.06; B -1.27 1.47 -2.09; B 1.27 1.47 -2.10; N 0.00 2.20 -2.18; N 0.00 -2.24 -2.15; B -2.55 -0.75 -2.07; B 2.56 -0.75 -2.06; B -1.26 -2.95 -2.13; B 1.27 -2.95 -2.13; N -2.54 2.19 -2.10; N 2.54 2.19 -2.10; N -2.53 -2.21 -2.10; N 2.54 -2.21 -2.10"}}, "clean_surface": {"band_edges_on_a_Γ_centred_3x3_mesh_from_the_vacuum_eV": {"r²SCAN+rVV10": [-6.1, -0.86], "HSE06+D3(BJ)": [-6.63, -0.92]}, "the_same_at_the_k_points_of_the_adatom's_runs,_which_can_miss_the_edges": {"r²SCAN+rVV10": [-6.28, -0.85], "HSE06+D3(BJ)": [-6.82, -0.92]}}, "free_atom": {"moment_muB": {"r²SCAN+rVV10": 2.0, "rev-vdW-DF2": 2.0, "PBEsol": 2.0, "HSE06+D3(BJ)": 2.0}, "has_fractional_occupations_in": ["rev-vdW-DF2", "PBEsol"]}, "run_times": ["r²SCAN+rVV10 scan of a sheet's lattice constant in the DFT code (2 atoms): 7 s on 8 vCPUs (AMD EPYC).", "r²SCAN+rVV10 relaxation of a clean slab (50 atoms): 41 s on 16 vCPUs (AMD EPYC).", "search for sites and paths on the learned potential PET-MAD-S v1.6.0 (51 atoms): 51 s on 8 vCPUs (Intel Xeon).", "r²SCAN+rVV10 single points that steer the search in the DFT code, 3 runs (51 atoms): 13 to 15 s each on one H100.", "search for sites and paths on the learned potential PET-MAD-S v1.6.0, corrected to the DFT points so far, 2 runs (51 atoms): 113 to 133 s each on 8 vCPUs (AMD EPYC).", "r²SCAN+rVV10 points that settle a minimum, and its search for lower states, in the DFT code (51 atoms): 30 s on one H100.", "r²SCAN+rVV10 points that settle a saddle, and its search for lower states, in the DFT code (51 atoms): 38 s on one H100.", "r²SCAN+rVV10 single point of a clean slab, with the search for lower states, in the DFT code (50 atoms): 11 s on one H100.", "r²SCAN+rVV10 states of a free atom in the DFT code (1 atoms): 323 s on 8 vCPUs (AMD EPYC).", "r²SCAN+rVV10 single point of a clean slab, for its band edges, in the DFT code (50 atoms): 13 s on one H100.", "r²SCAN+rVV10 single points for the adatom's vibrations in the DFT code, 2 runs (51 atoms): 15 to 17 s each on one H100.", "rev-vdW-DF2 scan of a sheet's lattice constant in the DFT code (2 atoms): 8 s on 8 vCPUs (AMD EPYC).", "rev-vdW-DF2 relaxation of a clean slab, 2 runs (50 atoms): 16 to 57 s each on 16 vCPUs (AMD EPYC 9755, Intel Xeon 6975P-C).", "rev-vdW-DF2 single point of a clean slab, with the search for lower states, in the DFT code (50 atoms): 41 s on 16 vCPUs (Intel Xeon).", "rev-vdW-DF2 states of a free atom in the DFT code (1 atoms): 52 s on 8 vCPUs (AMD EPYC).", "rev-vdW-DF2 points that settle a minimum, and its search for lower states, in the DFT code (51 atoms): 22 s on one H100.", "rev-vdW-DF2 points that settle a saddle, and its search for lower states, in the DFT code (51 atoms): 27 s on one H100.", "PBEsol scan of a sheet's lattice constant in the DFT code (2 atoms): 7 s on 8 vCPUs (AMD EPYC).", "PBEsol relaxation of a clean slab, 2 runs (50 atoms): 7 to 58 s each on 16 vCPUs (AMD EPYC 9755).", "PBEsol single point of a clean slab, with the search for lower states, in the DFT code (50 atoms): 41 s on 16 vCPUs (Intel Xeon).", "PBEsol states of a free atom in the DFT code (1 atoms): 22 s on 8 vCPUs (AMD EPYC).", "PBEsol points that settle a minimum, and its search for lower states, in the DFT code (51 atoms): 24 s on one H100.", "PBEsol points that settle a saddle, and its search for lower states, in the DFT code (51 atoms): 39 s on one H100.", "HSE06+D3(BJ) single point of a clean slab, with the search for lower states, in the DFT code (50 atoms): 25 s on one H100.", "HSE06+D3(BJ) states of a free atom in the DFT code (1 atoms): 70 s on 8 vCPUs (AMD EPYC).", "HSE06+D3(BJ) single point of a clean slab, for its band edges, in the DFT code (50 atoms): 9 s on one H100.", "HSE06+D3(BJ) single points, with the search for lower states, in the DFT code (51 atoms): 30 s on one H100."]}